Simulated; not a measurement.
{"formula": "CaYAuZn", "space_group": "P4mm", "property": "electric field gradients and quadrupole couplings", "method": {"name": "r²SCAN", "program": "dft", "known_error": "These runs use's own PAW data, which differ from the ground state's."}, "notes": ["The gradients are for atoms at rest. Vzz is the tensor's principal value of largest size. A coupling is the size of eQVzz/h, for the isotope's tabulated quadrupole moment Q (Stone, IAEA, INDC(NDS)-0833, 2021).", "Spin–orbit coupling is left out, which can move the gradients at and beside Au. In our tests it moved some heavy elements' by next to nothing, and Bi's in Bi₂Se₃ by over half."], "caution": "Some of these results are doubtful; see the notes after them.", "structure": {"cell": {"a": 3.608, "c": 7.204}, "sites": [["Ca", "1a", 0, 0, 0], ["Y", "1a", 0, 0, 0.4948], ["Au", "1b", 0.5, 0.5, 0.2706], ["Zn", "1b", 0.5, 0.5, 0.7296]], "relaxed_in": "r²SCAN", "starting_structure": "a calculated one from the Alexandria database"}, "values": {"sites": {"Ca": {"Vzz_1e21_V_per_m2": -0.76, "asymmetry": 0.0, "isotope": "43Ca", "quadrupole_coupling_size_MHz": 0.752, "highest_NQR_line_MHz": 0.161}, "Y": {"Vzz_1e21_V_per_m2": 1.75, "asymmetry": 0.0}, "Au": {"Vzz_1e21_V_per_m2": -10.3, "asymmetry": 0.0, "Vzz_axis": "along c (towards a neighbouring Zn)", "isotope": "197Au", "quadrupole_coupling_size_MHz": 136, "highest_NQR_line_MHz": 67.8}, "Zn": {"Vzz_1e21_V_per_m2": 1.65, "asymmetry": 0.0, "isotope": "67Zn", "quadrupole_coupling_size_MHz": 4.87, "highest_NQR_line_MHz": 1.46}}}, "ground_state": {"method": "r²SCAN", "program": "dft", "energy_above_hull_meV_per_atom": 50, "magnetic_order": "none"}, "notes_on_the_results": {"notes": ["By Löwdin's projections in the DFT code, Au's d orbitals hold 9.63 electrons, and dxy + dx²−y² − (dxz + dyz)/2 − dz² is 0.00, with z along the axis of Vzz. These counts move charge from anions to cations, so they compare only between sites with like neighbours, and to about 0.03 electron. A positive imbalance makes Vzz more positive, but uneven p orbitals, which aren't counted, often outweigh it.", "The gradient at Au is less sure than the known error says. Those of linear gold(I) were 11 to 38% too small, and those of square-planar gold(III) up to 1.9 mm/s off, most of all where the measured one is near zero.", "At Ca, Y and Zn, a coarser mesh of k-points may change the gradient by up to a quarter, or by 0.04 × 10²¹ V/m² where it is small."]}, "run_times": {"this_property": ["r²SCAN single point with electric field gradients (4 atoms, 10,648 k-points): 89 s on 4 vCPUs (Intel Xeon).", "r²SCAN single point with electric field gradients on a coarser k-mesh as a check (4 atoms, 4,096 k-points): 1.9 min on 4 vCPUs (Intel Xeon).", "r²SCAN single point (4 atoms, 2,250 k-points): 39 s on 4 vCPUs (AMD EPYC).", "Together these used 16 vCPU-minutes."]}}